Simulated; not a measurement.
{"formula": "YFeSi3", "space_group": "I4mm", "property": "orbital make-up of the electronic states", "method": {"name": "r²SCAN, with Löwdin's projections of the states", "program": "our DFT code", "known_error": "In our tests on 61 crystals, our DFT code and VASP agreed within 0.05 eV on a centre and 1 point on a share nine times in ten, but another choice of orbitals often changes a share by 10 to 60% of itself, and typically moves a centre by 0.1 eV, or by 0.3 for an early metal's d and 0.7 for a metal's p."}, "notes": ["Our DFT code projects the states on free atoms' orbitals, made orthogonal by Löwdin's method, and our own script averages over energy, so counts and shares are approximate.", "A shell's centre is the mean energy of the middle 80% of its filled states, over all its element's atoms, and its marks are the means around their 10% and 90% points. Its count includes its share of the bonds, so a formally empty shell has one too.", "Energies are from the Fermi level, and states are counted down to −12 eV, or −17 for Y 4d and Si 3p. A shell may have gaps between its marks, so its centre is a mean and needn't be a level. Weight in a distant band can pull a mark far out, and the centre too.", "Densities of states are of both spins, and are converged to about 5%, except beside narrow peaks and in dips. Those at the Fermi level are averaged over about 0.1 eV, so beside a steep edge they take in its tail.", "The rest of the states lies in shells that aren't named, such as most elements' outer s, or in no orbital, as between the atoms. Most metals' empty p shells aren't projected on, so their neighbours' counts and shares take in part of that weight.", "The d shell of Y is wide enough to take in part of the neighbours' states, so its weight in the filled states and at the Fermi level can be too high.", "The remaining notes are on the crystal's structure and ground state.", "r²SCAN puts the magnetic metals Cr, Fe and Co too low in energy beside many of their compounds, so one that has been made can seem unstable, most of all where that element is among its competing phases."], "caution": "The crystal's structure or ground state is in some doubt; see the notes after the results.", "structure": {"cell": {"a": 4.033, "c": 9.622}, "sites": [["Y", "2a", 0, 0, 0], ["Fe", "2a", 0, 0, 0.3416], ["Si", "2a", 0, 0, 0.5689], ["Si", "4b", 0, 0.5, 0.2432]], "relaxed_in": "r²SCAN", "starting_structure": "a calculated one from the Alexandria database"}, "values": {"filled_shells": {"Y 4d": {"electrons_per_atom": 2.3, "centre_eV": -3.19, "lower_mark_eV": -8.4, "upper_mark_eV": -0.6}, "Fe 3d": {"electrons_per_atom": 7.2, "centre_eV": -1.78, "lower_mark_eV": -3.9, "upper_mark_eV": -0.6}, "Si 3p": {"electrons_per_atom": 2.7, "centre_eV": -3.89, "lower_mark_eV": -8.6, "upper_mark_eV": -1.2}}, "states_at_the_fermi_level_per_eV_per_atom": 0.38, "mean_states_per_eV_per_atom_in_ranges_from_the_fermi_level": {"−1.5 to 0 eV": 0.73, "−0.3 to 0 eV": 0.41, "0 to 0.3 eV": 0.35, "0 to 1.5 eV": 0.31}, "shares_at_the_fermi_level_percent": {"Fe 3d": 44, "Si 3p": 27, "Y 4d": 12, "the rest": 17}, "states_at_the_fermi_level_per_eV_per_atom_of_its_element": {"Y 4d": 0.24, "Fe 3d": 0.83, "Si 3p": 0.17}}, "ground_state": {"method": "r²SCAN", "program": "our DFT code", "energy_above_hull_meV_per_atom": 51, "magnetic_order": "none"}, "notes_on_the_results": {"notes": ["Within 1.5 eV of the Fermi level the density of states, per eV and atom and averaged over about 0.1 eV, is highest (1.80) at the lower end of that range. Within 1.5 eV of the Fermi level it is lowest (0.24) at +0.55 eV.", "The remaining notes are on the crystal's structure and ground state.", "Learned potentials relaxed some other structures of this formula and put them higher, and DFT didn't calculate them, so one may still be lower."]}, "run_times": {"this_property": ["Our DFT code, r²SCAN single point with density of states (5 atoms, 10×10×10 k-mesh, 18×18×18 k-mesh for the density of states): 49 s on 4 vCPUs (AMD EPYC)."]}}